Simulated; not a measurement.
{"formula": "Ba3Zn2Ge4", "space_group": "C2/m", "property": "electric field gradients and quadrupole couplings", "method": {"name": "r²SCAN", "program": "dft", "known_error": "In our tests on 74 crystals, 83 quadrupole couplings of various elements lay typically 10% from the measured ones, and within 25% four times in five, though small ones can be far off."}, "notes": ["The gradients are for atoms at rest. Vzz is the tensor's principal value of largest size. A coupling is the size of eQVzz/h, for the isotope's tabulated quadrupole moment Q (Stone, IAEA, INDC(NDS)-0833, 2021). A site's number counts its element's sites in the structure's order."], "caution": "Some of these results are doubtful; see the notes after them.", "values": {"sites": {"Ba1": {"Vzz_1e21_V_per_m2": 2.59, "asymmetry": 0.01, "isotope": "137Ba", "quadrupole_coupling_size_MHz": 14.8, "highest_NQR_line_MHz": 7.38}, "Ba2": {"Vzz_1e21_V_per_m2": -2.43, "asymmetry": 0.57, "isotope": "137Ba", "quadrupole_coupling_size_MHz": 13.8, "highest_NQR_line_MHz": 7.28}, "Zn": {"Vzz_1e21_V_per_m2": 7.39, "asymmetry": 0.29, "Vzz_axis": "at 89° to its shortest bond (to Ge)", "isotope": "67Zn", "quadrupole_coupling_size_MHz": 21.8, "highest_NQR_line_MHz": 6.44}, "Ge1": {"Vzz_1e21_V_per_m2": 8.93, "asymmetry": 0.39, "isotope": "73Ge", "quadrupole_coupling_size_MHz": 42.3, "highest_NQR_line_MHz": 6.96}, "Ge2": {"Vzz_1e21_V_per_m2": 11.1, "asymmetry": 0.99, "isotope": "73Ge", "quadrupole_coupling_size_MHz": 52.6, "highest_NQR_line_MHz": 8.03}}}, "structure": {"cell": {"a": 12.518, "b": 4.378, "c": 9.037, "beta": 92.9}, "sites": [["Ba", "2a", 0, 0, 0], ["Ba", "4i", 0.3389, 0, 0.3286], ["Zn", "4i", 0.3865, 0, 0.7127], ["Ge", "4i", 0.061, 0, 0.3895], ["Ge", "4i", 0.2876, 0, 0.9451]], "relaxed_in": "r²SCAN", "starting_structure": "a calculated one from the Alexandria database"}, "ground_state": {"method": "r²SCAN", "program": "dft", "energy_above_hull_meV_per_atom": 0, "magnetic_order": "none"}, "notes_on_the_results": {"notes": ["At Ba1, Ba2, Ge1 and Ge2, a coarser mesh of k-points may change the gradient by up to a quarter, or by 0.04 × 10²¹ V/m² where it is small.", "Where the asymmetry is near 1, Vzz's sign and axis say little."]}, "run_times": {"this_property": ["r²SCAN single point with electric field gradients, 2 runs (9 atoms): 17 s (750 k-points) and 34 s (1,764 k-points) on 16 vCPUs (AMD EPYC)."]}}